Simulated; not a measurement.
{"property": "adsorption energy", "adsorbate": "CF2", "adsorbate_name": "difluorocarbene", "adsorbate_formula": "CF2", "surface": "bare bixbyite In₂O₃(111)", "series": ["Adsorption of CF2 on bare oxides, changing the oxide", "Adsorption of CF2 on bixbyite In₂O₃(111), changing how the surface is ended"], "definition": "The energy of the slab with one adsorbate, less those of the relaxed clean slab and the free adsorbate, so that a negative one means binding. It has no zero-point, thermal or spin–orbit term.", "method": "Plane-wave PAW DFT, with a dipole correction and Gaussian smearing of 0.01 eV, extrapolated to none. r²SCAN+rVV10 relaxed the slabs at a cutoff of 570 eV with the Γ point. rev-vdW-DF2, RPBE-D3, HSE06-D3 and ωB97M-V are self-consistent single points on those structures, at 510 eV (570 for ωB97M-V). D3 is the dftd3 library's, with zero damping for RPBE and Becke–Johnson damping for HSE06. The free adsorbate is in a box, at Γ. The DFT code's cutoffs are the middle of a smooth edge, and its single points have its search for lower electronic states. The slab's runs have no spin, and that with the adsorbate was tested for a magnetic state. This state may have a partly filled band, so it and the clean slab also had single points with a Γ-centred 3×3 mesh. Those raise its energy in r²SCAN+rVV10 by 0.88 eV (22% of the first value), and give the values here. A rise from filling a band belongs to this coverage, and would be smaller for a more dilute adsorbate. The structures were relaxed on the first mesh, from which the levels, moments and other properties come too.", "slab": "The slab was cut from the bulk crystal, with 3 trilayers, of which the lowest is held. Its back is bare and relaxed. Its cell has 72 O and 48 In, and one adsorbate on one side, which is 0.56 per nm².", "search": "The learned potential PET-MAD with D3 proposed poses from 80 starts and 24 further moves. DFT took a few steps in 2 trials, and went on to relax 2. The search was for the whole molecule, and didn't look for its reactions, whose products may lie much lower. Starts were put in contact, so a barrier may lie between the gas and a structure here.", "known_errors": "Against 25 measured energies of small molecules on bare MgO, TiO₂ and ZnO, r²SCAN+rVV10 passed our check. It missed them by 0.12 eV on average (20% of their mean), always binding too strongly, and changes between like cases by 0.08 eV (23%). The other methods' errors in the energies were 9% in rev-vdW-DF2, 17% in RPBE-D3, 24% in HSE06-D3 and 19% in ωB97M-V. None of those adsorbates had F, so this case counts as unchecked. In 76 adsorptions of molecules on silicon and, less often, its oxide and nitride, mostly weak ones, the mean differences from our values corrected to CCSD(T) were 8% (0.05 eV) for r²SCAN+rVV10, 10% for rev-vdW-DF2, 12% for ωB97M-V, 15% for RPBE-D3 and 17% for HSE06-D3. In 70 random cases, two searches that were at least as thorough as this one differed by over 0.05 eV in five (by up to 1.2 eV, or about 50%), and in a sixth only one of them found a minimum with the molecule whole. So a lower structure is missed in a few per cent or more. In 25 cases, 1.3 to 2 times the area moved the energy by 0.02 eV on average (1%), and 0.19 at most. In 27 cases on nine crystalline faces, a slab half as thick again moved it by 0.01 eV on average (1%) and 0.08 at most, but on rutile TiO₂(110) the thickness moved it by up to 0.3 eV (12%).", "doubts": ["Some of these results are doubtful; see the notes after them."], "adsorption_energy_eV": {"r²SCAN+rVV10": -3.12, "rev-vdW-DF2": -3.28, "RPBE-D3": -2.74, "HSE06-D3": null, "ωB97M-V": null}, "why_null": {"HSE06-D3": "It was run only on the first mesh, which is too coarse for this state.", "ωB97M-V": "This state may have a partly filled band, which a hybrid with full exchange at long range doesn't suit."}, "agreement": "The 3 functionals agree on the sign. They span 0.54 eV, or 17% of r²SCAN+rVV10's value.", "energy_from_the_free_adsorbate_on_the_first_mesh_which_is_too_coarse_eV": {"r²SCAN+rVV10": -4.0, "rev-vdW-DF2": -4.17, "RPBE-D3": -3.61, "HSE06-D3": -3.92, "ωB97M-V": null}, "in_r²SCAN+rVV10": {"geometry": {"about": "A bond here is a distance within 0.4 Å of the sum of two covalent radii, or 0.3 Å with H.", "binding": "Its C is bonded to 2 O of the surface. Within the slab 2 In–O bonds opened.", "bonds_to_the_surface": {"adsorbate C (which had bonds to 2 F) to surface O (which had bonds to 3 In)": {"ang": [1.37, 1.38], "bond_index_ICOBI": [1.03, 1.0]}}, "height_of_its_lowest_C_over_the_outermost_O_ang": 0.91, "its_most_changed_bonds_free_and_adsorbed_ang": {"C–F": [[1.305, 1.363], [1.305, 1.358]]}, "angles_free_and_adsorbed_deg": {"at its bonded C": [[104.5], [105.5]]}, "largest_move_in_the_slab_but_for_H_ang": {"O": 1.04}, "shortest_distance_to_its_periodic_images_ang": 12.43}, "parts_of_the_energy_on_the_first_mesh_eV": {"straining_the_slab": 3.96, "straining_the_adsorbate": 0.14, "joining_the_two_in_those_shapes": -8.1}, "rVV10's_term_within_the_whole_eV": -0.23, "bader_charges_e": {"net_on_the_adsorbate's_atoms": 0.98, "at_its_closest_bonds_before_and_after": {"adsorbate C (which had bonds to 2 F)": [1.37, 2.32], "surface O (which had bonds to 3 In)": [-1.24, -1.22]}}, "dipole_of_the_free_adsorbate_debye": 0.68, "shift_of_the_vacuum_level_on_adsorption_eV": -0.2, "vibrations": {"about": "Harmonic and unscaled. The slab is fixed but for atoms bonded to the adsorbate (unless 6.5 or more times as heavy as their partner), so some modes are partly the slab's. The zero-point change is with all of it fixed. The adsorbed list has only modes with over 12% of their kinetic energy on the adsorbate. Modes against the surface are rough, and those under 100 cm⁻¹ aren't listed.", "free_per_cm": [1214, 1086, 669], "adsorbed_per_cm": [1125, 1095, 1031, 887, 658, 652, 641, 496, 480, 245, 214, 199, 155], "change_of_zero_point_energy_on_adsorption_eV": 0.15}, "structure": {"about": "In Å, from the slab's nearest atom, with z along the outward normal.", "cell_ang": [[14.324, 0.0, 0.0], [-7.162, 12.405, 0.0], [0.0, 0.0, 25.0]], "adsorbate": ["C -1.21 -0.01 0.64", "F -1.39 -1.17 1.33", "F -1.24 0.98 1.57"], "nearest_atoms_of_the_slab": ["O 0.00 0.00 0.00", "O -2.26 0.18 -0.25", "In -0.81 1.42 -1.57", "O -1.10 -2.82 -0.94", "In -2.63 -1.58 -1.65", "In 0.57 -1.65 -1.45", "O -0.76 3.30 -0.58", "O -0.84 -0.49 -2.57", "O -4.18 -2.82 -0.94", "In -4.18 1.62 -1.47", "In 2.76 1.35 -1.75"]}}, "orbital_levels_from_the_vacuum_eV": {"about": "A thin slab's edges differ from a thick crystal's, and may be those of either face. An empty level within 1.2 eV of the vacuum is left out.", "r²SCAN+rVV10": {"clean_slab_over_the_whole_zone": {"highest_filled": -6.5, "lowest_empty": -5.09}, "free_adsorbate": {"highest_filled": -7.59, "lowest_empty": -3.33}, "with_the_adsorbate_on_the_mesh": {"highest_filled": -5.25, "lowest_empty": -4.19, "shares_of_those_on_the_adsorbate": [0.0, 0.0]}}, "HSE06": {"clean_slab_over_the_whole_zone": {"highest_filled": -7.18, "lowest_empty": -4.79}, "free_adsorbate": {"highest_filled": -8.5, "lowest_empty": -2.8}, "with_the_adsorbate_on_the_mesh": {"highest_filled": -5.08, "lowest_empty": -3.94, "shares_of_those_on_the_adsorbate": [0.0, 0.0]}}}, "notes_on_the_results": {"doubts": ["In HSE06, the DFT code gave the warning gap_may_close for the slab with the adsorbate.", "In ωB97M-V, the DFT code gave the warning gap_may_close for the slab with the adsorbate.", "With the adsorbate the highest filled level lies on the slab, and in r²SCAN+rVV10 is 1.1 eV above that of the clean one, when both are counted from the vacuum on the slab's far side. That is close to the clean one's gap on the relaxations' mesh (1.4 eV), given that a transfer of charge also shifts the bands. So electrons have probably gone into the slab's conduction band, and the step to the lowest empty level is no true gap. The energy may then depend more than usual on the coverage and the functional, and a self-trapped state, which could be lower, wasn't searched for."]}, "runs_below": "They are those on the slab with its adsorbate, and any that ran out of memory. The references' had like inputs, and are left out with their warnings. The first steps were stopped after six on purpose, which the DFT code can call a failure.", "run_times": ["search for poses with the learned potential PET-MAD-S 1.6.0 and D3 (123 atoms): 1,061 s on 16 vCPUs (AMD EPYC).", "r²SCAN+rVV10 first steps from several poses in the DFT code (123 atoms): 278 s on 8 vCPUs (AMD EPYC).", "r²SCAN+rVV10 relaxation (123 atoms): 204 s on 8 vCPUs (AMD EPYC).", "r²SCAN+rVV10 forces at displaced structures, for vibrations, in the DFT code (123 atoms): 1,676 s on 8 vCPUs (AMD EPYC).", "r²SCAN+rVV10 single point (123 atoms): 375 s on 8 vCPUs (AMD EPYC).", "rev-vdW-DF2 and RPBE single points (123 atoms): 73 s on 8 vCPUs (AMD EPYC).", "HSE06 single point (123 atoms): 22 s on one H200.", "ωB97M-V single point (123 atoms): 28 s on one H200.", "r²SCAN+rVV10 single point (123 atoms): 108 s on 16 vCPUs (AMD EPYC).", "rev-vdW-DF2 single point (123 atoms): 290 s on 16 vCPUs (Intel Xeon).", "RPBE single point (123 atoms): 131 s on 16 vCPUs (Intel Xeon)."]}